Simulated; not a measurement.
{"material": "amorphous Fe₅₄Co₃₄Ta₁₂", "nominal_atomic_percent": {"Co": 34.0, "Fe": 54.0, "Ta": 12.0}, "how_its_cells_were_made": "The learned potential PET-OMat-S 1.0 cooled 4 melts of about 100 atoms (starting temperature 1600 to 1900 K) at 15 to 140 K/ps, with its pressure corrected to DFT's, to 45% of their starting temperature, and then to 300 K in a few ps. VASP, in r²SCAN at one k-point, with collinear spin from a ferromagnetic start, then relaxed each glass's atoms and volume at 0 K. So fast a quench leaves more disorder than a real glass has, and the composition may really crystallise or unmix.", "cell": "Number 2 of 4. One cell's values scatter about the glass's.", "atoms_in_the_cell": {"Co": 34, "Fe": 54, "Ta": 12}, "structure": {"method": "A learned potential's quench, relaxed in r²SCAN by VASP.", "cubic_cell_side_angstrom": 10.715, "positions_angstrom": {"Co": [[7.72, 2.07, 6.0], [1.76, 4.07, 6.65], [5.59, 1.45, 0.2], [3.92, 7.45, 6.64], [3.0, 1.06, 3.9], [7.41, 5.22, 3.27], [9.83, 1.76, 1.24], [0.37, 5.06, 0.22], [8.05, 1.39, 10.03], [8.41, 8.09, 2.5], [2.84, 8.6, 8.5], [8.97, 9.87, 0.56], [3.44, 7.19, 1.82], [2.72, 4.37, 9.17], [5.44, 5.62, 4.91], [6.68, 10.19, 10.27], [0.72, 0.05, 1.08], [9.8, 3.05, 9.87], [7.08, 8.08, 0.43], [7.86, 4.58, 5.6], [2.93, 9.85, 5.55], [7.1, 0.83, 4.19], [4.77, 9.76, 6.87], [9.55, 7.27, 0.6], [1.56, 8.07, 6.04], [2.55, 4.85, 0.94], [8.1, 8.23, 6.69], [0.12, 9.11, 9.83], [8.61, 7.77, 9.24], [1.16, 7.08, 1.24], [2.58, 5.84, 5.25], [9.9, 3.54, 6.46], [7.56, 1.65, 1.78], [10.4, 1.49, 5.42]], "Fe": [[8.64, 9.98, 8.56], [1.96, 5.39, 3.11], [7.51, 9.2, 4.36], [0.1, 4.62, 8.37], [6.92, 10.08, 2.07], [9.82, 8.26, 4.59], [4.3, 10.24, 9.71], [0.65, 10.38, 7.42], [7.9, 6.78, 4.88], [0.23, 6.84, 9.31], [2.67, 3.0, 2.47], [7.43, 5.89, 1.08], [3.74, 7.55, 4.24], [9.17, 1.41, 7.7], [4.72, 9.76, 1.39], [4.01, 5.01, 6.95], [6.75, 6.01, 9.44], [1.88, 0.1, 9.66], [3.68, 2.68, 7.29], [4.88, 5.58, 0.34], [6.33, 5.95, 7.07], [2.43, 8.96, 0.32], [1.96, 6.34, 7.66], [10.38, 8.21, 7.39], [4.85, 1.17, 5.6], [0.73, 10.09, 4.65], [10.7, 8.83, 2.12], [5.87, 8.04, 5.59], [6.98, 3.56, 10.46], [0.83, 1.42, 3.04], [3.17, 0.42, 7.64], [1.33, 7.61, 3.78], [2.57, 6.66, 10.12], [6.3, 3.19, 4.23], [4.19, 3.27, 0.6], [3.04, 0.88, 1.05], [1.95, 1.51, 5.83], [5.17, 3.94, 8.91], [4.78, 7.94, 10.57], [0.36, 3.68, 2.08], [8.8, 3.9, 1.31], [5.1, 9.83, 4.08], [6.89, 10.42, 6.37], [4.46, 6.47, 8.72], [8.8, 6.1, 7.48], [1.4, 2.48, 0.19], [9.29, 10.26, 6.01], [0.89, 3.58, 4.46], [3.53, 1.91, 9.53], [8.97, 5.34, 9.97], [10.31, 0.72, 9.76], [4.44, 5.06, 2.78], [5.85, 3.48, 6.53], [6.22, 3.73, 1.91]], "Ta": [[9.29, 10.71, 3.15], [9.91, 5.98, 2.86], [1.11, 2.2, 8.19], [5.07, 1.43, 2.7], [9.04, 3.02, 3.78], [5.89, 7.53, 2.71], [6.22, 8.53, 8.38], [2.59, 9.62, 2.81], [3.66, 3.51, 4.79], [6.01, 1.25, 8.28], [0.01, 5.86, 5.66], [7.91, 3.71, 8.14]]}}, "density": {"method": "The volume that VASP's r²SCAN gave after the learned potential's quench.", "known_error": "Against 31 measured amorphous metals it was 3% high on average, and its root-mean-square error in a change was 9%.", "g_per_cm3": 9.71}}